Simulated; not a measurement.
{"formula": "YSc2In3Se6", "space_group": "C2/m", "property": "point defect", "of": {"defect": "interstitial H"}, "method": {"name": "HSE06 supercell at one k-point, with the atoms held where r²SCAN+rVV10 left them after a search in PBEsol, and corrected for its size", "program": "VASP 6.6.1, with our DFT code for the band gap and the permittivities, and pydefect 0.10.1 for the correction", "known_error": "Hydrogen's levels were 0.09 eV from measured ones on average in eight semiconductors."}, "notes": ["Charges from +1 to −1 were calculated, in a supercell of 48 atoms whose images lie 11.2 Å apart. There, at one mean-value k-point, away from Γ, VASP relaxed 14 defect structures with PBEsol, and then, with r²SCAN+rVV10, the best at each charge that the defect held. A relaxation stops, often at its first step in the second functional, once it is predicted to gain under 4 meV more in the first or 8 meV in the second, and that gain is counted. One that runs out of steps may have up to 50 meV left. The size correction (after Kumagai and Oba) uses a static permittivity of 30 to 54 by axis.", "Only its likeliest places were calculated, so a lower one may have been missed. Only the nearest neighbours are listed, so longer bonds may be left out.", "A shallow level's depth isn't the hybrid's own, since the model takes its mass and permittivity from the study in r²SCAN."], "caution": "Some of these results are doubtful; see the notes after them.", "structure": {"cell": {"a": 6.879, "b": 11.895, "c": 7.959, "beta": 106.67}, "sites": [["Y", "2a", 0, 0, 0], ["Sc", "4g", 0, 0.3332, 0], ["In", "2d", 0, 0.5, 0.5], ["In", "4h", 0, 0.1625, 0.5], ["Se", "4i", 0.2799, 0, 0.7994], ["Se", "8j", 0.2414, 0.1733, 0.2053]], "relaxed_in": "r²SCAN+rVV10", "starting_structure": "a calculated one from the Alexandria database"}, "values": {"host_band_gap_eV": 0.73, "stable_charges": [0, -1], "transition_levels": [{"charges": "0/-1", "above_valence_band_eV": 0.0, "below_conduction_band_eV": 0.73, "kind": "shallow acceptor"}]}, "ground_state": {"method": "r²SCAN+rVV10", "program": "our DFT code", "energy_above_hull_meV_per_atom": 40, "magnetic_order": "none"}, "notes_on_the_results": {"notes": ["VASP then ran HSE06 on two of the defect's structures and on the perfect cell, with the atoms held. Those are the states that were stable in r²SCAN or might become so, and the hybrid hasn't tested any other charge. The valence-band top is the perfect cell's highest level, moved by r²SCAN's step from its k-point to the true top, and the gap of 0.7 eV is HSE06's by our DFT code.", "As the Fermi level rises through the gap, the defect's charge goes from 0 to −1. (0/−1) is shallow: no deeper state of its hole was found, and a hydrogen-like model with a calculated band mass of 0.22 free-electron masses binds it by under 0.01 eV. No positive state was found to be stable in the gap.", "Counting from the valence-band top, the study from r²SCAN+rVV10's energies, in the same gap, has (0/−1) shallow, under 0.01 eV from the valence-band top by a hydrogen-like model.", "At a charge of −1, it has 2 Sc at 2.04 to 2.08 Å and 1 Y at 2.19 Å.", "In HSE06 some of the charge is in a band at a charge of 0, so that state is left out.", "These further numbers aren't settled. A state at a charge of 0 isn't counted, since some of the charge is in a band. If it is counted, then by HSE06's own states, at 0 and −1, (0/−1) lies 0.56 eV inside the valence band. The energy of so spread a hole depends on the cell. At its one k-point, the perfect crystal's highest filled level lies 0.74 eV below the valence-band top, and the hole gains up to 0.10 eV by exchange with itself.", "The remaining notes are on the crystal's structure and ground state.", "In r²SCAN+rVV10, a gap as narrow as this crystal's is often half the real one, or less."]}, "run_times": {"this_property": ["Our DFT code, r²SCAN single point (12 atoms, 30 k-points): 13 s on 4 vCPUs (AMD EPYC).", "Our DFT code, r²SCAN single point (12 atoms, 160 k-points): 11 s on 16 vCPUs (AMD EPYC).", "Our DFT code, r²SCAN single point with band energies, 2 runs (12 atoms, 84 k-points): 10 s (bands at 36 k-points) and 17 s (bands at 135 k-points) on 16 vCPUs (AMD EPYC).", "Our DFT code, HSE06 single point with band energies (12 atoms, 48 k-points, bands at 4 k-points): 3.6 min on 16 vCPUs (AMD EPYC).", "Our DFT code, r²SCAN single point with band energies (12 atoms, 63 k-points, bands at 4 k-points): 14 s on 4 vCPUs (AMD EPYC).", "Our DFT code, r²SCAN DFPT Γ-point phonons, permittivity and Born charges with their ground state (12 atoms, 84 k-points, 525-point k-mesh for the density and further k-points of its own for the field's response): 5.2 min on 16 vCPUs (AMD EPYC).", "pydefect, finite-size charge corrections, 15 runs: 2 to 3 s each on 4 vCPUs, summing to 39 s.", "Its runs, timed or not, include those on the perfect crystal, and the semilocal search for the defect's structures."]}}